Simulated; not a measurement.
{"formula": "Ba2Ca2BiPO", "space_group": "I4mm", "property": "relaxed structure and formation energy", "method": {"name": "r²SCAN+rVV10", "program": "dft", "known_error": "On compounds with a large volume per atom in our tests, it missed measured formation enthalpies by 0.06 eV per atom and volumes by 1.7% on average. Its competing phases and elements may have used one too. Put on one zero, their energies agreed within 0.13 meV per atom in nine of ten, but about one magnetic run in fifty ended in another state."}, "notes": ["A learned potential took the relaxation's first steps, and DFT finished it. No distortion of lower symmetry was looked for, except any that an order of spins or orbitals brings, so the crystal may be unstable against one.", "The values with spin–orbit coupling rest on a further run, with no atom moved. All the others leave it out.", "The hull is built from a list of measured and predicted phases of these elements, in the same method. Most of those were relaxed by a learned potential and then loosely by DFT, which in a few left the potential's cell as it was.", "Without spin–orbit coupling, which lowers free atoms of Tl, Pb, Bi and Po, the cohesive energy is too high.", "A label such as Ba1 counts that element's sites, in the structure's order.", "Our list of phases has no other structure of this formula, so none was compared.", "Its two gaps alone don't show whether spin–orbit coupling has inverted the bands.", "Without spin–orbit coupling, the gap in r²SCAN+rVV10 of a compound of Pb, Bi or Po can be far wider than the real one, as it is in PbTe and Bi₂Te₃.", "With spin–orbit coupling a gap in r²SCAN+rVV10 is usually too narrow, unless the bands are inverted, so it needn't be nearer the real one than the gap without."], "caution": "Some of these results are doubtful; see the notes after them.", "structure": {"cell": {"a": 4.769, "c": 17.398}, "sites": [["Ba", "2a", 0, 0, 0], ["Ba", "2a", 0, 0, 0.3401], ["Ca", "4b", 0, 0.5, 0.1563], ["Bi", "2a", 0, 0, 0.7905], ["P", "2a", 0, 0, 0.5407], ["O", "2a", 0, 0, 0.1526]], "relaxed_in": "r²SCAN+rVV10", "before_relaxation": {"source": "a calculated one from the Open Quantum Materials Database", "space_group": "I4mm", "cell": {"a": 4.79, "c": 17.579}, "sites": [["Ba", "2a", 0, 0, 0], ["Ba", "2a", 0, 0, 0.3395], ["Ca", "4b", 0, 0.5, 0.1562], ["Bi", "2a", 0, 0, 0.791], ["P", "2a", 0, 0, 0.5423], ["O", "2a", 0, 0, 0.153]]}}, "values": {"formation_energy_eV_per_atom": -1.852, "energy_above_hull_meV_per_atom": 21, "cohesive_energy_eV_per_atom": 4.4, "band_gap_eV": 0.6, "gap_is_direct": true, "least_direct_gap_eV": 0.6, "density_g_per_cm3": 5.13, "volume_Å3_per_atom": 28.26, "magnetic_order": "none", "formation_energy_with_spin_orbit_eV_per_atom": -1.845, "band_gap_with_spin_orbit_eV": 0.16, "least_direct_gap_with_spin_orbit_eV": 0.16, "dimensions_of_bonding": 3, "is_polar": true, "nearest_neighbours_Å": {"Ca–O": 2.39, "Ba–O": 2.65, "Ca–P": 3.12, "Ca–Bi": 3.34}, "neighbours": {"Ba1": "1 O at 2.65 Å, 4 P at 3.45 Å, 4 Ca at 3.62 Å and 1 Bi at 3.65 Å", "Ba2": "1 O at 3.26 Å, 4 Bi at 3.48 Å and 1 P at 3.49 Å", "Ca": "2 O at 2.39 Å (177° apart), 2 P at 3.12 Å and 2 Bi at 3.34 Å [CaO₂P₂, with angles of 89, 100 and 177°]", "Bi": "4 Ca at 3.34 Å and 5 Ba (4 at 3.48 and 1 at 3.65 Å)", "P": "4 Ca at 3.12 Å and 5 Ba (4 at 3.45 and 1 at 3.49 Å)", "O": "4 Ca at 2.39 Å and 2 Ba at 2.65 and 3.26 Å [OCa₄Ba₂ octahedron, uneven bonds]"}, "shortest_distances_of_other_pairs_Å": {"Ca–Ca": 3.37}, "lowest_mixture_of_other_formulas": [{"formula": "Ba2Ca2Bi2O", "space_group": "I4/mmm", "share_of_atoms": 0.5, "formation_energy_eV_per_atom": -1.807, "structure_is_from": "OQMD"}, {"formula": "Ba2Ca2P2O", "space_group": "I4/mmm", "share_of_atoms": 0.5, "formation_energy_eV_per_atom": -1.939, "structure_is_from": "Alexandria"}], "energy_above_that_mixture_meV_per_atom": 21}, "notes_on_the_results": {"notes": ["With a gap as narrow as this crystal's, r²SCAN+rVV10 can put the wrong valley lowest, as it does in Ge.", "Through its 4 P and 1 O, Ba1 shares faces with 4 Ca, edges with 4 Ba, and corners with 9 Ba (Ba–P/O–Ba 78 to 180°) and 8 Ca. Through its 1 P and 1 O, Ba2 shares corners with 5 Ba (Ba–P/O–Ba 78 to 180°) and 8 Ca. Through its 2 P and 2 O, Ca shares faces with 2 Ba, edges with 4 Ca, and corners with 8 Ba and 4 Ca (Ca–P/O–Ca 100 to 177°). That count leaves out Bi.", "The formation energy is relative to bcc Ba, fcc Ca, rhombohedral Bi, black P (measured enthalpies usually start from red P or else from white P, which lies higher) and O₂ molecules.", "No moments survive from a start with parallel spins.", "The band gap is direct, at the zone-boundary point k = (0, 0, 1). Here k is in the reciprocal axes of the conventional cell."]}, "run_times": {"relaxation_and_ground_state": ["The learned potential PET-MAD, first guess at the structure, which DFT may not use (7 atoms): 15 s on 4 vCPUs (AMD EPYC).", "r²SCAN+rVV10 single point, 3 runs (7 atoms): from 10 s (64 k-points) to 17 s (243 k-points) on 4 vCPUs (AMD EPYC), summing to 42 s.", "r²SCAN+rVV10 relaxation (7 atoms, 100 k-points, 5 steps): 23 s on 4 vCPUs (AMD EPYC).", "r²SCAN+rVV10 single point with band energies, 6 runs (7 atoms, 147 k-points): from 12 s (bands at 3 k-points) to 25 s (bands at 66 k-points) on 4 vCPUs (AMD EPYC), summing to 97 s.", "r²SCAN+rVV10+SOC single point with band energies (7 atoms, 64 k-points, bands at 6 k-points): 27 s on 4 vCPUs (AMD EPYC).", "r²SCAN+rVV10+SOC single point with band energies (7 atoms, 64 k-points, with a search for the band edges over many further k-points): 21 s on 16 vCPUs (AMD EPYC).", "Together these used 19 vCPU-minutes."]}}